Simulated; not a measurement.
{"formula": "Cu2ScCrO4", "space_group": "P-3m1", "property": "relaxed structure and formation energy", "method": {"name": "r²SCAN+U (U = 1 eV on Cr)", "program": "dft", "known_error": "On oxides and halides with a U in our tests, it missed measured formation enthalpies by 0.03 eV per atom and volumes by 1% on average. Its competing phases and elements may have used any of our builds. Put on one zero, their energies agreed within 0.13 meV per atom in nine of ten, but about one magnetic run in fifty ended in another state."}, "notes": ["A learned potential took the relaxation's first steps, and DFT finished it. No distortion of lower symmetry was looked for, except any that an order of spins or orbitals brings, so the crystal may be unstable against one.", "The hull is built from a list of measured and predicted phases of these elements, in the same method. Most of those were relaxed by a learned potential and then loosely by DFT, which in a few left the potential's cell as it was.", "The energies of the metals with a U, and of O₂, F₂ and Cl₂, each have a shift that is fitted to measured formation enthalpies.", "A label such as O1 counts that element's sites, in the structure's order.", "The formation energy is relative to fcc Cu, hcp Sc (ferromagnetic in r²SCAN, unlike the real metal; the moments lower that metal by about 40 meV per Sc atom), Cr's fitted energy and O₂'s fitted energy.", "Our list of phases has no other structure of this formula, so none was compared.", "r²SCAN binds monovalent Cu in oxides too weakly against divalent Cu and the metal, by about 0.1 eV for each Cu atom in our test against measurement. So it makes Cu₂O unstable against CuO and Cu, though the real one is stable.", "In our tests on oxides, the gap in r²SCAN with a U missed measured ones by 0.5 eV on average, and was about as often too wide as too narrow.", "r²SCAN+U can choose the wrong magnetic order, or give one to a crystal that really has none."], "caution": "Some of these results are doubtful; see the notes after them.", "values": {"formation_energy_eV_per_atom": -2.179, "energy_above_hull_meV_per_atom": 32, "band_gap_eV": 1.89, "gap_is_direct": false, "least_direct_gap_eV": 2.31, "density_g_per_cm3": 5.05, "volume_Å3_per_atom": 11.84, "magnetic_order": "ferromagnetic", "kind_of_order_is_decided_in_this_method": false, "net_moment_μB_per_formula_unit": 3.0, "dimensions_of_bonding": 3, "is_polar": false, "nearest_neighbours_Å": {"Cu–O": 1.83, "Cr–O": 2.03, "Sc–O": 2.08}, "neighbours": {"Cu": "2 O at 1.83 Å (180° apart)", "Sc": "6 O at 2.08 Å [ScO₆ octahedron, angles 84 to 96°]", "Cr": "6 O at 2.03 Å [CrO₆ octahedron, angles 80 to 100°]", "O1": "1 Cu at 1.83 Å and 3 Sc at 2.08 Å", "O2": "1 Cu at 1.83 Å and 3 Cr at 2.03 Å"}, "shortest_distances_of_other_pairs_Å": {"Cu–Cu": 3.11, "Sc–Sc": 3.11, "Cr–Cr": 3.11, "Cu–Cr": 3.31, "Cu–Sc": 3.4}, "lowest_mixture_of_other_formulas": [{"formula": "CuCrO2", "space_group": "P6_3/mmc", "share_of_atoms": 0.5, "formation_energy_eV_per_atom": -1.746, "structure_is_from": "the Materials Project"}, {"formula": "Sc2O3", "space_group": "Ia-3", "share_of_atoms": 0.312, "formation_energy_eV_per_atom": -3.946, "structure_is_from": "the Materials Project"}, {"formula": "CuO", "space_group": "C2/c", "share_of_atoms": 0.125, "formation_energy_eV_per_atom": -0.845, "structure_is_from": "the Materials Project"}, {"formula": "Cu", "share_of_atoms": 0.062}], "energy_above_that_mixture_meV_per_atom": 32}, "structure": {"cell": {"a": 3.106, "c": 11.336}, "sites": [["Cu", "2d", "1/3", "2/3", 0.255], ["Sc", "1a", 0, 0, 0], ["Cr", "1b", 0, 0, 0.5], ["O", "2d", "1/3", "2/3", 0.0938], ["O", "2d", "1/3", "2/3", 0.4162]], "relaxed_in": "r²SCAN+U (U = 1 eV on Cr)", "before_relaxation": {"source": "a calculated one from the Open Quantum Materials Database", "space_group": "P-3m1", "cell": {"a": 3.097, "c": 11.402}, "sites": [["Cu", "2d", "1/3", "2/3", 0.2542], ["Sc", "1a", 0, 0, 0], ["Cr", "1b", 0, 0, 0.5], ["O", "2d", "1/3", "2/3", 0.0942], ["O", "2d", "1/3", "2/3", 0.4143]]}}, "notes_on_the_results": {"notes": ["Through its 6 O, Sc shares edges with 6 Sc. Through its 6 O, Cr shares edges with 6 Cr. That count leaves out Cu.", "The magnetic order is undecided, since the lowest states are too close to rank with confidence.", "The gap depends on the order: in r²SCAN+U and on the same k-points, another state, with opposed spins and no net moment, has a gap that is 0.06 eV wider.", "Occupations of the d shells' natural orbitals, out of 1 for each spin, with U = 1 eV on Cr: Cr, majority 0.98 × 3, 0.32 × 2 and minority 0.23 × 2, 0.08 × 2, 0.07.", "The band gap is indirect, from a point near k = (0.42, 0.17, 0.5) to a point near k = (0, 0.33, 0.17). Both edges of the gap belong to the majority spin. The least direct gap within one spin lies at a point near k = (0, 0.42, 0.33). Here k is in the reciprocal axes of the conventional cell."]}, "run_times": {"relaxation_and_ground_state": ["The learned potential PET-OMat, first guess at the structure, which DFT may not use (8 atoms): 10 s on 4 vCPUs (AMD EPYC).", "r²SCAN+U single point, 9 runs: from 7 s (8 atoms, 144 k-points, spin-polarised, light settings) to 26 s (16 atoms, 72 k-points, spin-polarised, light settings) on 4 vCPUs (AMD EPYC), summing to 1.9 min.", "r²SCAN+U single point, 4 runs (spin-polarised): from 10 s (32 atoms, 64 k-points, light settings) to 14 s (32 atoms, 36 k-points, light settings) on 16 vCPUs (AMD EPYC), summing to 50 s.", "r²SCAN+U relaxation (8 atoms, 144 k-points, spin-polarised, 5 steps): 11 s on 4 vCPUs (AMD EPYC).", "r²SCAN+U single point with band energies, 2 runs (8 atoms, 576 k-points, spin-polarised): 9 s (bands at 97 k-points) and 12 s (bands at 98 k-points) on 16 vCPUs (AMD EPYC).", "r²SCAN+U single point with band energies (8 atoms, 576 k-points, bands at 36 k-points, spin-polarised): 20 s on 4 vCPUs (AMD EPYC).", "Together these used 29 vCPU-minutes."]}}